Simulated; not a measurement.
{"title": "Na dissolved in ZrN", "series": ["Guests in ZrN, between the sites", "Guests in ZrN, on the Zr site", "Na in conducting nitrides, between the sites", "Na in conducting nitrides, on a metal's site"], "method": "Plane-wave PAW DFT in our DFT code, in a neutral periodic cell of the ideal crystal, of fixed size, at 0 K, with no zero-point energy or spin–orbit coupling. The learned potential PET-OMat-S 1.0 proposed starting structures, and gives none of the values. r²SCAN relaxed them with quicker settings: a 2×2×2 k-mesh, a smearing of 0.2 eV, coarser grids, larger cores for a host's late metals, and plane waves that fade out around 390 eV. r²SCAN's energies are single points at those structures, on a 6×6×6 mesh (interpolated from a coarser one) with that cutoff at 510 eV and a search for lower electronic and magnetic states, and are extrapolated from a smearing of 0.1 eV to none. PBEsol, RPBE and optB86b-vdW gave single points on the coarse mesh, with spin only where r²SCAN has moments and with those structures stretched to each one's own lattice, and take r²SCAN's correction for the mesh.", "definitions": "A solution energy is that of putting one guest atom in the crystal, and is positive where that costs energy. The guest comes from body-centred cubic Na. A removed host atom goes to a reservoir at either of two limits. Each is where the host meets that pure element (hexagonal close-packed Zr; N₂ gas) or, if that comes first, where the other element's vacancies cost nothing. Each method has its own limits, which are named as in r²SCAN. These are outer bounds, which ignore antisites, the host's other compounds and any that the guest would form. A relaxation volume is by how much the defect would swell a free crystal, from the cell's pressure. The strain energy is roughly what that swelling would take off the solution energy, and hasn't been taken off. A route's highest saddle includes the making of any vacancy, and so is its activation energy in equilibrium, along its easiest direction. Routes and sites that aren't listed aren't compared, and may be lower.", "known_errors": "These solution energies haven't been checked against measurements. Interstitials' barriers in compounds haven't been checked against measurements. In compounds, activation energies were on average 51% off the measured ones, and 9 of 10 were too high. That misses our mark for the values. In tests, a final mesh 1.6 times as dense moved 9 solution energies by 0.03 eV on average (0.9% of their size, and 0.06 eV at most). Cells of twice the size moved 15 solution energies by 0.05 eV on average (1.4% of their size, and 0.19 eV at most). VASP in our DFT code's place moved 9 solution energies by 0.01 eV on average (0.3% of their size, and 0.03 eV at most).", "host": {"name": "ZrN", "structure": "rock salt", "space_group": "Fm-3m (225)", "r²SCAN lattice constants, Å": [4.586, 4.586, 4.586], "r²SCAN bulk modulus, GPa": 262, "supercell": "128 sites, at least 12.97 Å from their images", "formation energy, eV per atom": {"r²SCAN": -1.94, "PBEsol": -1.94, "RPBE": -1.54, "optB86b-vdW": -1.95}, "r²SCAN mean Bader charges, e": {"Zr": 1.98, "N": -1.98}, "r²SCAN chemical potentials, in eV from the pure elements'": {"Zr-rich (where N vacancies cost nothing)": {"Zr": -0.4, "N": -3.48}, "N-rich (where Zr vacancies cost nothing)": {"Zr": -2.62, "N": -1.26}}}, "sites": {"on the Zr site": {"solution energy, eV": {"against pure Zr": {"r²SCAN": 1.85, "PBEsol": 2.59, "RPBE": 2.08, "optB86b-vdW": 2.3}, "Zr-rich (where N vacancies cost nothing)": {"r²SCAN": 1.45, "PBEsol": 2.12, "RPBE": 1.62, "optB86b-vdW": 1.91}, "N-rich (where Zr vacancies cost nothing)": {"r²SCAN": -0.77, "PBEsol": -0.85, "RPBE": -0.35, "optB86b-vdW": -0.91}}, "agreement": "r²SCAN, PBEsol, RPBE and optB86b-vdW put its value against pure Zr from 1.85 to 2.59 eV, a spread of 40% of r²SCAN's value.", "in r²SCAN": {"guest's nearest atoms' distances, Å": {"N": [2.36, 2.36, 2.36, 2.36, 2.36, 2.36]}, "guest's Bader charge, e": 0.82, "guest's Bader volume, Å³": 6.5, "guest's moment, μB": 0.0, "relaxation volume, Å³": -0.2, "those distances in the perfect crystal, Å": {"N": [2.29, 2.29, 2.29, 2.29, 2.29, 2.29]}, "guest's distance from the site, Å": 0.0, "largest move of a host atom, Å": 0.07, "strain energy of the fixed cell, eV": 0.0, "atoms around the guest (x y z from it, Å)": "N 0.00 2.36 0.00; N 0.00 0.00 -2.36; N 2.36 0.00 0.00; N 0.00 0.00 2.36; N 0.00 -2.36 0.00; N -2.36 0.00 0.00; Zr 0.00 2.27 -2.27; Zr 2.27 0.00 -2.27; Zr -2.27 2.27 0.00; Zr -2.27 0.00 2.27; Zr 2.27 -2.27 0.00; Zr 0.00 -2.27 2.27; Zr -2.27 0.00 -2.27; Zr 2.27 2.27 0.00; Zr 0.00 2.27 2.27; Zr 0.00 -2.27 -2.27; Zr -2.27 -2.27 0.00; Zr 2.27 0.00 2.27"}}, "added, as an interstitial": {"solution energy, eV": {"r²SCAN": 8.6, "PBEsol": 8.87, "RPBE": 8.78, "optB86b-vdW": 8.67}, "agreement": "r²SCAN, PBEsol, RPBE and optB86b-vdW put it from 8.60 to 8.87 eV, a spread of 3% of r²SCAN's value.", "in r²SCAN": {"form": "The guest lies off the sites, 1.98 Å from the nearest.", "guest's nearest atoms' distances, Å": {"N": [2.08, 2.08, 2.08, 2.09], "Zr": [2.33, 2.33, 2.33, 2.33]}, "guest's Bader charge, e": 0.73, "guest's Bader volume, Å³": 5.0, "guest's moment, μB": 0.0, "relaxation volume, Å³": 16.2, "atoms around the guest (x y z from it, Å)": "N -1.21 1.20 1.20; N 1.20 1.20 -1.21; N 1.20 -1.21 1.20; N -1.20 -1.21 -1.20; Zr -1.34 1.34 -1.34; Zr -1.34 -1.35 1.34; Zr 1.34 -1.35 -1.34; Zr 1.34 1.34 1.34", "strain energy of the fixed cell, eV": 0.14}}}, "compared": {"Zr-rich (where N vacancies cost nothing)": {"lowest of these sites": {"r²SCAN": "Zr site", "PBEsol": "Zr site", "RPBE": "Zr site", "optB86b-vdW": "Zr site"}, "each route's highest saddle over the guest on its lowest site, eV": {"as an interstitial": {"r²SCAN": 8.46, "PBEsol": 8.04, "RPBE": 8.28, "optB86b-vdW": 8.03}, "by Zr vacancies": {"r²SCAN": 6.07, "PBEsol": 6.95, "RPBE": 5.59, "optB86b-vdW": 6.72}}, "lowest of these routes": {"r²SCAN": "by Zr vacancies", "PBEsol": "by Zr vacancies", "RPBE": "by Zr vacancies", "optB86b-vdW": "by Zr vacancies"}}, "N-rich (where Zr vacancies cost nothing)": {"lowest of these sites": {"r²SCAN": "Zr site", "PBEsol": "Zr site", "RPBE": "Zr site", "optB86b-vdW": "Zr site"}, "each route's highest saddle over the guest on its lowest site, or in a pair with a vacancy where that lies lower, eV": {"as an interstitial": {"r²SCAN": 10.67, "PBEsol": 11.02, "RPBE": 10.27, "optB86b-vdW": 10.86}, "by Zr vacancies": {"r²SCAN": 3.86, "PBEsol": 3.99, "RPBE": 3.64, "optB86b-vdW": 3.91}}, "such a pair's depth under the lowest site, with its vacancy paid for and with no clusters, eV": {"on Zr sites": {"r²SCAN": -0.02, "PBEsol": 0.01, "RPBE": 0.01, "optB86b-vdW": 0.01}}, "lowest of these routes": {"r²SCAN": "by Zr vacancies", "PBEsol": "by Zr vacancies", "RPBE": "by Zr vacancies", "optB86b-vdW": "by Zr vacancies"}}}, "run_times": ["r²SCAN relaxation of the perfect supercell, in our DFT code (128 atoms): 57 s on 16 vCPUs (AMD EPYC).", "r²SCAN single points at the full cutoff, on the fine mesh with a search for lower electronic states, and on the coarse mesh, in our DFT code, 3 runs (128 to 129 atoms): 926 to 1,607 s each on 16 vCPUs (AMD EPYC, Intel Xeon).", "single points in PBEsol, RPBE, optB86b-vdW, in our DFT code, 3 runs (128 to 129 atoms): 121 to 979 s each on 8 vCPUs (AMD EPYC, Intel Xeon).", "relaxations of a reference crystal or molecule in each functional, in our DFT code, 8 runs (2 atoms): 6 to 15 s each on 8 vCPUs (AMD EPYC).", "a search for single sites' forms with the learned potential PET-OMat-S 1.0, which only proposes structures (128 atoms): 64 s on 4 vCPUs (Intel Xeon).", "r²SCAN relaxations of one site, in our DFT code (128 atoms): 275 s on 8 vCPUs (Intel Xeon).", "a search for forms and paths with the learned potential PET-OMat-S 1.0, which only proposes structures (129 atoms): 279 s on 8 vCPUs (AMD EPYC).", "a stretch of the search for the lowest path, which is many r²SCAN relaxations and elastic bands, in our DFT code (129 atoms): 651 s on 16 vCPUs (AMD EPYC).", "r²SCAN single points at the full cutoff, on the fine mesh with a search for lower electronic states, and on the coarse mesh, in our DFT code (129 atoms): 519 s on 32 vCPUs (AMD EPYC)."]}